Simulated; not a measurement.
{"formula": "Hf3N4", "space_group": "I-43d", "property": "surface energy and band edges", "of": {"face": "(1 1 0)", "termination": "half a plane of Hf, with HfN at 0.58 Å beneath it as cut"}, "method": {"name": "r²SCAN on a slab, with HSE06 for the band edges that are marked so", "program": "dft", "known_error": "In our tests on ten faces, ionisation energies were on average 0.4 eV off in HSE06 and 0.8 in r²SCAN, and up to 1.1 and 1.7 too low (MgO), and seven faces' affinities 0.3 and 0.4 eV off on average, and up to 0.9 and 1.2; the surface energy is untested."}, "notes": ["The band edges are the crystal's own, and leave out the face's states in the gap.", "The cut leaves half of one plane on each side, and a face that ends in a whole plane can have very different values.", "The cut breaks 37.7 Hf–N (2.19 to 2.46 Å) bonds per nm², for the two new faces together.", "The slab is bare and stoichiometric. A learned potential (PET-OMat) chose its cut and starting positions, from which r²SCAN relaxed it, with its middle held. A reconstruction may have been missed.", "The remaining notes are on the crystal's structure and ground state.", "The measured crystal that matches it was made under high pressure, and may be only metastable at normal pressure.", "A real form can lie above another if it is made at high pressure or temperature. DFT can also misrank two forms, as r²SCAN puts rutile above anatase, and hcp Co above bcc.", "The gap in r²SCAN is typically 20 to 30% too narrow, by our tests.", "With spin–orbit coupling a gap in r²SCAN is usually too narrow, so it needn't be nearer the real one than the gap without."], "caution": "The crystal's structure or ground state is in some doubt; see the notes after the results.", "structure": {"cell": {"a": 6.708}, "sites": [["Hf", "12a", 0.375, 0, 0.25], ["N", "16c", 0.0649, 0.0649, 0.0649]], "relaxed_in": "r²SCAN", "starting_structure": "a measured one from the Crystallography Open Database", "slab": {"atoms": 140, "thickness_A": 23.7, "surface_cell": {"a": 6.71, "b": 9.49, "gamma": 90.0}}}, "values": {"surface_energy_J_per_m2": 2.39, "ionisation_energy_eV": 3.3, "electron_affinity_eV": 1.95, "ionisation_energy_hse06_eV": 3.57, "electron_affinity_hse06_eV": 1.63, "gap_at_face_eV": 0.98, "empty_surface_states_below_conduction_bottom_eV": 0.37, "tensile_surface_stress_averaged_over_directions_N_per_m": -2.6, "outer_atoms_move_out_from_slab_middle_A": {"Hf": -0.25}}, "ground_state": {"method": "r²SCAN", "program": "dft", "energy_above_hull_meV_per_atom": 87, "magnetic_order": "none"}, "notes_on_the_results": {"notes": ["The values leave out spin–orbit coupling, which takes the crystal's gap from 1.36 to 1.25 eV, and can move both band edges.", "The remaining notes are on the crystal's structure and ground state.", "The crystal lies 87 meV per atom above another structure of this formula, one from OQMD in space group C2/m."]}, "run_times": {"this_property": ["The learned potential PET-OMat, first guess at the structure, which DFT may not use (14 atoms): 13 s on 4 vCPUs (Intel Xeon).", "The learned potential PET-OMat, screening and relaxations of candidate slabs, 4 runs (at most 128 atoms): from 1.9 min (1 face) to 3.6 min (8 faces) on 16 vCPUs (AMD EPYC), summing to 10 min.", "r²SCAN single point, 15 runs: from 26 s (56 atoms, 9 k-points, cell with vacuum) to 17 min (126 atoms, 40 k-points, cell with vacuum) on 16 vCPUs, summing to 56 min.", "r²SCAN single point, 6 runs: from 16 s (14 atoms, 72 k-points) to 3.6 min (14 atoms, 1,620 k-points) on 4 vCPUs (AMD EPYC), summing to 8.2 min.", "r²SCAN relaxation in a fixed cell, 4 runs (cell with vacuum): from 46 s (56 atoms, 9 k-points, 7 steps) to 6.3 min (140 atoms, 12 k-points, 6 steps) on 16 vCPUs (AMD EPYC), summing to 10 min.", "r²SCAN single point with band energies, 2 runs (cell with vacuum): 2.1 min (84 atoms, 9 k-points, bands at 16 k-points) and 8.0 min (140 atoms, 15 k-points, bands at 14 k-points) on 16 vCPUs (AMD EPYC).", "r²SCAN single point with band energies, 2 runs (14 atoms, bands at 1 k-point): 8 s (4×4×4 k-mesh) and 10 s (5×5×5 k-mesh) on 4 vCPUs (AMD EPYC).", "HSE06 single point with band energies (14 atoms, 5×5×5 k-mesh, bands at 1 k-point): 63 s on 16 vCPUs (AMD EPYC).", "HSE06 single point (84 atoms, 6 k-points, cell with vacuum): 62 min on 32 vCPUs (AMD EPYC).", "HSE06 single point (56 atoms, 4 k-points, cell with vacuum): 16 min on 16 vCPUs (AMD EPYC).", "Together these used 61 vCPU-hours.", "These runs were for 6 cuts of its faces together."]}}